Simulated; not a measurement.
{"formula": "Sr7CaMnFe7O24", "space_group": "R3m", "property": "Bader charges", "method": {"name": "r²SCAN+U (U = 1.7 eV on Mn and 2.5 eV on Fe), with Bader's analysis of the density", "program": "our DFT code", "known_error": "In our tests on over 100 crystals, our DFT code's and VASP's mean charges of an element differed by 0.01 e in the median, and by about 0.3 e at most, in perchlorates, where our DFT code's match a calculation with all the electrons."}, "notes": ["A Bader charge is not an oxidation state: in a salt it's usually smaller, and in an alloy it also counts how the atoms share the space.", "Our own script averages the atoms' charges, and gives any maximum of the density on a bond between two like atoms of a non-metal or metalloid to those atoms.", "Electrons between the atoms, as in an electride, count as an atom's unless the density has a maximum there.", "The remaining notes are on the crystal's structure and ground state.", "r²SCAN+U can choose the wrong magnetic order, or give one to a crystal that really has none."], "caution": "The crystal's structure or ground state is in some doubt; see the notes after the results.", "values": {"mean_charges_e": {"Sr": 1.63, "Ca": 1.65, "Mn": 1.97, "Fe": 1.97, "O": -1.2}, "mean_basin_volumes_Å3": {"Sr": 15.0, "Ca": 11.9, "Mn": 6.6, "Fe": 6.6, "O": 11.8}}, "structure": {"cell": {"a": 10.853, "c": 13.292}, "sites": [["Sr", "3a", 0, 0, 0], ["Sr", "9b", 0.1663, 0.8337, 0.3326], ["Sr", "9b", 0.1671, 0.8329, 0.833], ["Ca", "3a", 0, 0, 0.4971], ["Mn", "3a", 0, 0, 0.2501], ["Fe", "3a", 0, 0, 0.7486], ["Fe", "9b", 0.1661, 0.8339, 0.5826], ["Fe", "9b", 0.1671, 0.8329, 0.083], ["O", "9b", 0.0833, 0.9167, 0.167], ["O", "9b", 0.0827, 0.9173, 0.6645], ["O", "9b", 0.2496, 0.7504, 0.4992], ["O", "9b", 0.2513, 0.7487, 0.0012], ["O", "18c", 0.0015, 0.2483, 0.5003], ["O", "18c", 0.0834, 0.4152, 0.6653]], "relaxed_in": "r²SCAN+U (U = 1.7 eV on Mn and 2.5 eV on Fe)", "starting_structure": "a calculated one from the Materials Project"}, "ground_state": {"method": "r²SCAN+U", "program": "our DFT code", "energy_above_hull_meV_per_atom": 13, "magnetic_order": "ferromagnetic"}, "notes_on_the_results": {"notes": ["The remaining notes are on the crystal's structure and ground state.", "The Fe ions lie on a symmetry axis and, by a rough count from the net moment, may have their d level partly filled, and no run started from a Jahn–Teller distortion that alternates from ion to ion. So r²SCAN+U could have missed a gap that needs such a distortion, or an order of the orbitals or charges.", "The crystal comes out as a metal with its U, which suits insulators: a U favours moments, and an order of charges or orbitals that would open a gap can be missed."]}, "run_times": {"this_property": ["Our DFT code, r²SCAN+U single point with Bader charges (40 atoms, 256 k-points, spin-polarised): 3.4 min on 16 vCPUs (AMD EPYC)."]}}